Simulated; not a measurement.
{"formula": "LaPt4Zn2Al", "space_group": "R-3m", "property": "Bader charges", "method": {"name": "r²SCAN, with Bader's analysis of the density", "program": "our DFT code", "known_error": "In our tests on over 100 crystals, our DFT code's and VASP's mean charges of an element differed by 0.01 e in the median, and by about 0.3 e at most, in perchlorates, where our DFT code's match a calculation with all the electrons."}, "notes": ["Sites are numbered by element in the order of the structure's list, and are given only where an element's atoms differ by 0.05 e or more.", "A Bader charge is not an oxidation state: in a salt it's usually smaller, and in an alloy it also counts how the atoms share the space.", "Our own script averages the atoms' charges, and gives any maximum of the density on a bond between two like atoms of a non-metal or metalloid to those atoms.", "Electrons between the atoms, as in an electride, count as an atom's unless the density has a maximum there.", "The values leave out spin–orbit coupling."], "structure": {"cell": {"a": 4.294, "c": 26.279}, "sites": [["La", "3a", 0, 0, 0], ["Pt", "6c", 0, 0, 0.1351], ["Pt", "6c", 0, 0, 0.4055], ["Zn", "6c", 0, 0, 0.2401], ["Al", "3b", 0, 0, 0.5]], "relaxed_in": "r²SCAN", "starting_structure": "a calculated one from the Alexandria database"}, "values": {"mean_charges_e": {"La": 1.66, "Pt": -1.24, "Zn": 0.55, "Al": 2.19}, "charges_of_unlike_sites_e": {"Pt1": -1.13, "Pt2": -1.34}, "mean_basin_volumes_Å3": {"La": 21.3, "Pt": 22.6, "Zn": 11.8, "Al": 4.7}}, "ground_state": {"method": "r²SCAN", "program": "our DFT code", "energy_above_hull_meV_per_atom": 72, "magnetic_order": "none"}, "run_times": {"this_property": ["Our DFT code, r²SCAN single point with Bader charges (8 atoms, 722 k-points): 18 s on 4 vCPUs (AMD EPYC)."]}}